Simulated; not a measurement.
{"formula": "Ta2Nb5Co6", "space_group": "R-3m", "property": "altermagnetism and spin splitting", "method": {"name": "r²SCAN", "program": "dft", "known_error": "Its classing of a given order agreed with a second analysis for all 137 antiferromagnets in our tests, so it is as sure as the calculated order and structure."}, "notes": ["The values leave out spin–orbit coupling.", "The remaining notes are on the crystal's structure and ground state.", "r²SCAN puts the magnetic metals Cr, Fe and Co too low in energy beside many of their compounds, so one that has been made can seem unstable, most of all where that element is among its competing phases.", "r²SCAN can give a metal moments that are too large, or that the real one lacks, and can choose the wrong order."], "caution": "Some of these results are doubtful; see the notes after them.", "structure": {"cell": {"a": 4.966, "c": 26.127}, "sites": [["Ta", "6c", 0, 0, 0.1655], ["Nb", "3a", 0, 0, 0], ["Nb", "6c", 0, 0, 0.3462], ["Nb", "6c", 0, 0, 0.4508], ["Co", "18h", 0.1627, 0.8373, 0.7457]], "relaxed_in": "r²SCAN", "starting_structure": "a calculated one from the Open Quantum Materials Database"}, "values": {"is_altermagnet": false, "largest_spin_moment_within_a_sphere_μB": 1.1, "best_other_order_less_best_altermagnet_meV_per_magnetic_atom": null}, "ground_state": {"method": "r²SCAN", "program": "dft", "energy_above_hull_meV_per_atom": 39, "magnetic_order": "antiferromagnetic", "kind_of_order_is_decided_in_this_method": false}, "notes_on_the_results": {"notes": ["In the calculated order, spins are opposed in 2/3 of the Co–Co pairs at 2.42 Å and in 2/3 at 2.54 Å. The real crystal's pattern can be another.", "It isn't an altermagnet, since an inversion takes one spin's atoms to the other's, which makes the two spins' bands the same at every k-point. Of the orders that were searched, the best altermagnet lies within 4 meV per Co of it, which is too close to rank. That compares the best order of each sort on the structure and k-points of the search's rougher runs, and so leaves out what each gains by relaxing.", "The remaining notes are on the crystal's structure and ground state.", "The magnetic order is undecided, since the lowest states are too close to rank with confidence.", "In its magnetic order, a distortion strains the crystal by up to 1.5% and shifts atoms by up to 0.01 Å, which is averaged out in the structure that is given."]}}